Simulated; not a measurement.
{"formula": "YCuSi", "space_group": "P6_3/mmc", "property": "optical response and colour of a metal", "method": {"name": "r²SCAN", "program": "our DFT code", "known_error": "In our tests on 21 metals, its reflectance near 633 nm missed the measured one by 4 percentage points in the median, but by 19 to 28 in copper, TiN and AuAl₂, and in an earlier test by 38 in VN."}, "notes": ["The spectrum is that of independent particles, without local fields or spin–orbit coupling. The free electrons' damping isn't calculated, but taken as 0.1 eV. The transitions between bands are smeared by 0.1 eV, and their lifetimes, which would smooth peaks and dips, are left out.", "A reflectance is a flat surface's at normal incidence, and the colour is that of its mirror reflection in daylight. They and ε are means over polarisations. The film is free-standing and has that mean ε, and the sunlight is AM1.5G. The sphere is far smaller than the wavelength, and a value for a range is a mean over photon energy. The dip is the lowest clear local minimum from 390 to 750 nm, and its place is only rough.", "r²SCAN puts the filled d bands of Cu too high, so any transitions from them begin too low, in a true metal by some tenths of an eV.", "The lowest plasmon is taken as the first energy at which ε₁ rises through zero with an ε₂ under 2, or under 5 if that zero is sharp. The strongest peak of energy loss can lie far higher. Over 8 eV ε₁ often grazes zero, so the plasmon can be many eV wide, and another zero could have counted. Its energy hasn't been tested against measurement."], "structure": {"cell": {"a": 4.098, "c": 7.679}, "sites": [["Y", "2a", 0, 0, 0], ["Cu", "2c", "1/3", "2/3", 0.25], ["Si", "2d", "1/3", "2/3", 0.75]], "relaxed_in": "r²SCAN", "starting_structure": "a measured one from the Crystallography Open Database"}, "values": {"unscreened_plasma_energy_of_free_electrons_eV": 2.87, "least_unscreened_plasma_energy_over_polarisations_eV": 2.14, "polarisation_of_plasmon_and_onset": "across c", "lowest_plasmon_eV": 15.03, "interband_onset_eV": null, "reflectance_percent": {"450 nm": 29, "550 nm": 47, "633 nm": 61, "650 nm": 62}, "permittivity_at_633_nm": {"ε1": -7.7, "ε2": 12}, "dip_in_reflectance": {"wavelength_nm": 460, "reflectance_percent": 29}, "interband_ε2": {"0.5 eV": 7.5, "0.75 eV": 8.5, "1 eV": 65, "1.25 eV": 40, "1.5 eV": 27, "2 eV": 11, "3 eV": 7.8, "5 eV": 9.8}, "plasmonic_quality_−ε1/ε2_at_633_nm": 0.63, "colour_CIELAB": {"L*": 74, "a*": 9, "b*": 22, "C*": 24}, "sunlight_absorbed_by_an_opaque_piece_percent": 46, "daylight_through_a_10_nm_film_percent": 47, "width_of_hyperbolic_range_eV": 0.17, "absorption_of_a_small_sphere_in_water_um2_per_um3": {"400 to 700 nm": 23, "700 to 1350 nm": 4.4}, "mean_interband_ε2_from_800_to_2500_nm": 31}, "ground_state": {"method": "r²SCAN", "program": "our DFT code", "energy_above_hull_meV_per_atom": 0, "magnetic_order": "none"}, "notes_on_the_results": {"notes": ["The free electrons' plasma energy is 2.87 eV (3.2 across c and 2.1 along c). The plasmon is given for light polarised across c, where the crystal conducts best. That polarisation's ε₁ first rises through zero at 0.60 eV, but with an ε₂ of 7.0 that is too damped to count as a plasmon. The lowest zero that is sharp, or has little loss, is the plasmon at 15.03 eV.", "Up to 8 eV, the mean ε₂ of the transitions between bands has local peaks of 65 at 1.0 eV and 11 at 4.4 eV. For light polarised across c, the ε₂ of the transitions between bands is already over 1 at 0.3 eV, the lowest energy that is looked at, so no onset is given. A clear window, in which it stays under 1 just above the plasmon, is looked for only where the plasmon lies under 5 eV.", "At 633 nm, by axis, ε is −9.9 + 13i across c and −3.3 + 12i along c. Depending on the polarisation, it reflects 66% across c and 52% along c, a contrast of 14 points.", "Between 0.5 and 5 eV, a small sphere of it in water absorbs with its most prominent peak at 2.28 eV, where its cross-section for each volume is 35 μm² per μm³ and ε is −2.5 + 6.0i for the polarisation that absorbs most. By 5 eV that cross-section has risen further, to 47. The sphere's plasmon needs ε₁ near −3.5 and a small ε₂.", "From 0.36 eV to 0.53 eV the crystal is hyperbolic: ε₁ is negative for one polarisation and positive for another, and in both larger in size than ε₂. The loss matters least at 0.44 eV, where ε is −32 + 23i across c and 28 + 12i along c. Its lower end is set by the positive ε₁, where ε is 12 + 14i along c. Its upper end is set by the negative ε₁, where ε is −10 + 10i across c.", "The remaining notes are on the crystal's structure and ground state.", "An estimate puts this formula's other structure higher. It rests on a stored DFT result in ABINIT's r²SCAN, shifted by a fit to the scale of our DFT code's r²SCAN. Only the shift depends on a structure that a learned potential relaxed."]}, "run_times": {"this_property": ["Our DFT code, r²SCAN single point with independent-particle optics (6 atoms, 726 k-points, 44 empty bands): 17 min on 4 vCPUs (Intel Xeon)."]}}